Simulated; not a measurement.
{"formula": "HfTaMn2", "space_group": "P4/mmm", "property": "relaxed structure and formation energy", "method": {"name": "r²SCAN", "program": "our DFT code", "known_error": "On magnetic metals in our tests, it missed measured formation enthalpies by 0.08 eV per atom and volumes by 2% on average. Its competing phases and elements may have used any of our builds. Put on one zero, their energies agreed within 0.13 meV per atom in nine of ten, but about one magnetic run in fifty ended in another state."}, "notes": ["A learned potential took the relaxation's first steps, and DFT finished it. No distortion of lower symmetry was looked for, except any that an order of spins or orbitals brings, so the crystal may be unstable against one.", "The values with spin–orbit coupling rest on a further run, with no atom moved and the spins started along c. All the others leave it out. In our tests on six compounds, our DFT code and VASP differed by 0.01 eV per atom on average in the coupling's effect on the formation energy.", "The hull is built from a list of measured and predicted phases of these elements, in the same method. Most of those were relaxed by a learned potential and then loosely by DFT, which in a few left the potential's cell as it was.", "In our tests the cohesive energies of 22 transition metals missed by 0.4 eV per atom on average, and a compound carries its elements' errors in proportion.", "The states at the Fermi level are averaged over about 0.1 eV.", "The formation energy is relative to hcp Hf, bcc Ta and antiferromagnetic δ-Mn (lower in r²SCAN than its usual form).", "r²SCAN can give a metal moments that are too large, or that the real one lacks, and can choose the wrong order."], "values": {"formation_energy_eV_per_atom": -0.046, "energy_above_hull_meV_per_atom": 100, "cohesive_energy_eV_per_atom": 5.24, "band_gap_eV": 0.0, "states_at_fermi_level_per_eV_per_atom": 0.52, "unenhanced_sommerfeld_coefficient_mJ_per_K2_per_mol_of_atoms": 1.22, "density_g_per_cm3": 13.15, "volume_Å3_per_atom": 14.82, "magnetic_order": "ferromagnetic", "kind_of_order_is_decided_in_this_method": true, "net_moment_μB_per_formula_unit": 0.58, "formation_energy_with_spin_orbit_eV_per_atom": -0.059, "band_gap_with_spin_orbit_eV": 0.0, "states_at_fermi_level_with_spin_orbit_per_eV_per_atom": 0.53, "dimensions_of_bonding": 3, "is_polar": false, "nearest_neighbours_Å": {"Ta–Mn": 2.64, "Hf–Mn": 2.72}, "neighbours": {"Hf": "8 Mn at 2.72 Å, 4 Hf at 3.09 Å and 2 Ta at 3.11 Å", "Ta": "8 Mn at 2.64 Å, 4 Ta at 3.09 Å and 2 Hf at 3.11 Å", "Mn": "4 Ta at 2.64 Å, 4 Hf at 2.72 Å and 5 Mn (1 at 2.96 and 4 at 3.09 Å)"}, "lowest_mixture_of_other_formulas": [{"formula": "HfMn2", "space_group": "P6_3/mmc", "share_of_atoms": 0.75, "formation_energy_eV_per_atom": -0.192, "structure_is_from": "the Materials Project"}, {"formula": "Ta", "space_group": "P-42_1m", "share_of_atoms": 0.25, "formation_energy_eV_per_atom": -0.01, "lies_below_the_elements_reference": true, "structure_is_from": "the Materials Project"}], "energy_above_that_mixture_meV_per_atom": 100}, "structure": {"cell": {"a": 3.089, "c": 6.212}, "sites": [["Hf", "1a", 0, 0, 0], ["Ta", "1b", 0, 0, 0.5], ["Mn", "2h", 0.5, 0.5, 0.262]], "relaxed_in": "r²SCAN", "before_relaxation": {"source": "a calculated one from the Alexandria database", "space_group": "P4/mmm", "cell": {"a": 3.103, "c": 6.238}, "sites": [["Hf", "1a", 0, 0, 0], ["Ta", "1b", 0, 0, 0.5], ["Mn", "2h", 0.5, 0.5, 0.2612]]}}, "notes_on_the_results": {"notes": ["Another structure of this formula, one built by analogy with a form of TiTaMn₂, in space group Fm-3m, lies 10 meV per atom above the crystal."]}, "run_times": {"relaxation_and_ground_state": ["The learned potential PET-OMat, first guess at the structure, which DFT may not use (4 atoms): 9 s on 4 vCPUs (AMD EPYC).", "Our DFT code, r²SCAN single point, 6 runs: from 10 s (4 atoms, 512 k-points, light settings) to 32 s (8 atoms, 256 k-points, spin-polarised, light settings) on 4 vCPUs (Intel Xeon), summing to 1.9 min.", "Our DFT code, r²SCAN single point (8 atoms, 1,800 k-points, spin-polarised): 44 s on 16 vCPUs (Intel Xeon).", "Our DFT code, r²SCAN relaxation (4 atoms, 576 k-points, spin-polarised, 5 steps): 29 s on 4 vCPUs (Intel Xeon).", "Our DFT code, r²SCAN relaxation, 5 runs: from 15 s (8 atoms, 288 k-points, spin-polarised, 5 steps) to 40 s (8 atoms, 1,800 k-points, spin-polarised, 4 steps) on 16 vCPUs (Intel Xeon), summing to 2.3 min.", "Our DFT code, r²SCAN single point, 14 runs (spin-polarised, light settings): from 27 s (4 atoms, 486 k-points) to 5.8 min (8 atoms, 256 k-points) on 4 vCPUs (Intel Xeon), summing to 28 min.", "Our DFT code, r²SCAN single point with band energies (4 atoms, 3,600 k-points, bands at 325 k-points, spin-polarised): 23 s on 16 vCPUs (Intel Xeon).", "Our DFT code, r²SCAN single point with density of states (4 atoms, 2,744 k-points, spin-polarised): 9 s on 16 vCPUs (AMD EPYC).", "Our DFT code, r²SCAN+SOC single point with density of states (4 atoms, 2,744 k-points): 31 s on 16 vCPUs (Intel Xeon).", "Together these used 3.1 vCPU-hours."]}}